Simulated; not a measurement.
{"formula": "Na3RhCl6", "space_group": "P-31c", "property": "elastic stiffness", "method": {"name": "r²SCAN, from the stresses under strains of about 1% with the atoms relaxed, at 0 K", "program": "dft", "known_error": "In our tests of r²SCAN on semiconductors and insulators without moments, the bulk modulus was typically 6% from the measured one (167 crystals), and the shear modulus 4%, mostly too high (57)."}, "notes": ["The constants are the independent ones, in Voigt's notation, with x along a and y in the plane of a and b.", "The first three moduli are a polycrystal's, as Hill's means of Reuss's and Voigt's bounds, and they give the sound speeds and the Debye temperature. The hydrostatic bulk modulus is a single crystal's, in the limit of zero pressure. The minimum conductivity is Cahill's estimate of what vibrations alone would carry in the same solid fully disordered, at high temperature, and isn't the crystal's.", "An elastically stable crystal can still have unstable vibrations.", "The remaining notes are on the crystal's structure and ground state.", "In our tests on compounds of Rh, Ir, Pd, Pt or Au with oxygen or a halogen, the gap in r²SCAN was typically 30 to 50% narrower than HSE06's, which may itself be too wide."], "values": {"bulk_modulus_GPa": 22.9, "shear_modulus_GPa": 9.6, "young_modulus_GPa": 25.2, "poisson_ratio": 0.32, "elastically_stable": true, "elastic_constants_GPa": {"C11": 34.8, "C12": 18.9, "C13": 15.8, "C33": 35.3, "C44": 11.4, "C15": 1.2}, "density_g_per_cm3": 2.66, "hydrostatic_bulk_modulus_GPa": 22.9, "bulk_modulus_bounds_GPa": [22.9, 22.9], "shear_modulus_bounds_GPa": [9.4, 9.8], "universal_anisotropy_index": 0.22, "bulk_over_shear_modulus": 2.39, "young_moduli_along_x_y_z_GPa": [22.4, 22.4, 26.0], "linear_compressibilities_along_x_y_z_per_TPa": [14.0, 14.0, 15.8], "longitudinal_sound_speed_km_per_s": 3.66, "transverse_sound_speed_km_per_s": 1.9, "mean_sound_speed_km_per_s": 2.12, "debye_temperature_K": 219, "minimum_lattice_thermal_conductivity_W_per_m_K": 0.5}, "structure": {"cell": {"a": 6.807, "c": 11.957}, "sites": [["Na", "2a", 0, 0, 0.25], ["Na", "4f", "1/3", "2/3", 0.5414], ["Rh", "2c", "1/3", "2/3", 0.25], ["Cl", "12i", 0.0573, 0.3801, 0.1343]], "relaxed_in": "r²SCAN", "starting_structure": "a calculated one from the Open Quantum Materials Database"}, "ground_state": {"method": "r²SCAN", "program": "dft", "energy_above_hull_meV_per_atom": 11, "magnetic_order": "none"}, "run_times": {"this_property": ["r²SCAN relaxation in a fixed cell for the elastic constants, 5 runs (20 atoms, 48 k-points): from 13 s to 18 s (both of those: 4 steps) on 16 vCPUs (AMD EPYC), summing to 76 s."]}}